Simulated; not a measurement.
{"formula": "TeO2", "space_group": "P4_12_12", "property": "band gap", "method": {"name": "HSE06, without phonons or spin–orbit coupling, but for the values that name the coupling", "program": "dft"}, "notes": ["HSE06's band edges were sought on its k-mesh, at points where the ground state's bands lie at or near their edges, and where its own levels pointed to a narrower gap. So a place that symmetry doesn't fix is usually taken from those bands, and is only rough.", "The change that spin–orbit coupling makes to the gap is from HSE06 made self-consistent with it.", "Coordinates of k are in the reciprocal axes of the conventional cell."], "structure": {"cell": {"a": 4.845, "c": 7.7}, "sites": [["Te", "4a", 0.0299, 0.0299, 0], ["O", "8b", 0.1392, 0.2618, 0.1841]], "relaxed_in": "r²SCAN", "starting_structure": "a measured one from the Crystallography Open Database"}, "values": {"band_gap_eV": 4.15, "gap_type": "indirect", "valence_top_at": "near k = (0.33, 0, 0)", "conduction_bottom_at": "near k = (0.25, 0.25, 0)", "least_direct_gap_eV": 4.21, "least_direct_gap_at": "near k = (0.24, 0.24, 0)", "band_gap_with_spin_orbit_eV": 4.06, "least_direct_gap_with_spin_orbit_eV": 4.11}, "measured": ["The measured optical gap is 3.69 eV, from a Tauc plot for an indirect gap, at room temperature, by diffuse reflectance, on a powder, taken here to be of the form with space group P4_12_12 (Han et al., Materials Advances, 2024).", "A measured optical gap includes the effect of vibrations, which usually narrow it, by as much as 1 eV in the widest gaps. The exciton's binding lowers it too, and only some calculations include that. It can lie above a calculated one where the gap is indirect or forbidden, or where it is read from a Tauc plot, which depends on the kind of transition that is assumed.", "Measured: band gap 3.58 eV (powder, 295 K, diffuse reflectance).", "Measured: optical gap 3.75 eV (α).", "Measured: optical gap 3.5 eV.", "Measured: smallest direct gap 3.79 eV (alpha-TeO2 (paratellurite), powder, diffuse reflectance spectroscopy)."], "ground_state": {"method": "r²SCAN", "program": "dft", "energy_above_hull_meV_per_atom": 0, "band_gap_eV": 3.43, "band_gap_with_spin_orbit_eV": 3.34, "magnetic_order": "none"}, "notes_on_the_results": {"on_the_method": {"known_error": "In our tests on crystals other than halides to which it gave 4 to 6 eV, HSE06 missed 14 measured band gaps by 0.4 eV on average, nearly always too narrow, and 28 edges of absorption by as much, either way."}}, "run_times": {"this_property": ["HSE06 single point with band energies (12 atoms, 32 k-points, bands at 2 k-points): 29 s on 16 vCPUs (AMD EPYC).", "HSE06+SOC single point with band energies (12 atoms, 32 k-points, bands at 2 k-points): 2.7 min on 16 vCPUs (Intel Xeon).", "Together these used 51 vCPU-minutes."]}}